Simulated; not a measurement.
{"formula": "Ta2O5", "space_group": "C2/c", "property": "point defect", "of": {"defect": "La on Ta's site"}, "method": {"name": "r²SCAN supercell at one k-point, searched from several starting structures in PBEsol, corrected for its size, and set against HSE06's band edges, with the energies of the states that are stable or nearly so from a larger supercell of 168 atoms", "program": "VASP 6.6.1, with our DFT code for the band edges and the permittivity, and pydefect 0.10.1 for the correction", "known_error": "This sort of defect wasn't checked systematically, but donors' levels deeper than 0.1 eV were 0.4 eV from measured ones on average, and anion vacancies' 0.6 eV; formation energies were 0.5 eV off for Schottky and Frenkel pairs, nearly all in halides, and a like calculation of neutral oxygen vacancies was 0.8 eV off; those tests had no larger supercell."}, "notes": ["Charges from +4 to −2 were calculated, in a supercell of 70 atoms whose images lie 9.7 Å apart. There, at one mean-value k-point, away from Γ, VASP relaxed 85 defect structures with PBEsol, and then, with r²SCAN, the best at each charge that the defect held. A relaxation stops, often at its first step in the second functional, once it is predicted to gain under 4 meV more in the first or 8 meV in the second, and that gain is counted. One that runs out of steps may have up to 50 meV left. The size correction (after Kumagai and Oba) uses a static permittivity of 20 to 47 by axis.", "The remaining notes are on the crystal's structure and ground state.", "In a wide-gap oxide of Ti, V, Nb, Ta, Mo or W, the gap in r²SCAN is typically 0 to 15% below the measured edge of absorption, by our tests."], "caution": "Some of these results are doubtful; see the notes after them.", "structure": {"cell": {"a": 12.82, "b": 4.867, "c": 5.534, "beta": 103.83}, "sites": [["Ta", "8f", 0.1403, 0.2463, 0.2653], ["O", "4e", 0, 0.1032, 0.25], ["O", "8f", 0.1103, 0.4452, 0.975], ["O", "8f", 0.2049, 0.0707, 0.6276]], "relaxed_in": "r²SCAN", "starting_structure": "a calculated one from the Open Quantum Materials Database"}, "values": {"host_band_gap_eV": 4.69, "stable_charges": null, "transition_levels": [{"charges": "+2/0", "above_valence_band_eV": 1.15, "below_conduction_band_eV": 3.54}, {"charges": "0/-2", "above_valence_band_eV": 1.59, "below_conduction_band_eV": 3.1}], "formation_energy_with_fermi_level_at_valence_band_top_eV": {"+2": 2.75, "+1": 4.36, "0": 5.05, "-1": 6.98, "-2": 8.24}, "formation_energy_with_fermi_level_in_mid_gap_eV": 3.54, "growth_for_these_energies": {"favours_the_defect": "most", "chemical_potentials_from_elements_at_0_K_eV": {"La": -9.38, "Ta": -8.07}, "in_equilibrium_with": ["O₂ gas at 1000 K and 1 bar", "solid LaTa₇O₁₉ from the Materials Project"]}}, "ground_state": {"method": "r²SCAN", "program": "our DFT code", "energy_above_hull_meV_per_atom": 0, "magnetic_order": "none"}, "notes_on_the_results": {"notes": ["Aligned by the mean electrostatic potential, HSE06's valence-band top lies 0.72 eV below r²SCAN's, and its conduction-band bottom 0.33 eV above r²SCAN's, whose gap is 3.64 eV with the supercell's settings. These values leave out spin–orbit coupling, which narrows the ground state's gap by 0.04 eV. Unless it is said below, a deep level stays put while those edges move, so its depth changes by that edge's shift.", "With r²SCAN, VASP also relaxed the states that are stable or nearly so in a larger supercell, of 168 atoms whose images lie 12.8 Å apart, and corrected them likewise. That changed their energies by +0.52 eV at +4, +0.36 eV at +3, +0.38 eV at +2, +0.12 eV at +1, +0.12 eV at 0, +0.03 eV at −1 and +0.03 eV at −2. The results include those changes, while the structures, the relaxation that follows a capture and any other state's energy are the first cell's. Counting from the valence-band top, the first cell alone gave (+4/+2) at 0.68 eV; (+2/0) at 1.28 eV; (0/−2) at 1.64 eV. Not all of that is settled. A still larger cell might move (+2/0) by up to as much again, either way.", "The level (+2/0) takes more than one electron at once (negative U), and there the charge +1 lies 0.46 eV higher. The level (0/−2) takes more than one electron at once (negative U), and there the charge −1 lies 0.34 eV higher.", "At a charge of −2, it has 6 O at 2.20 to 2.52 Å, where Ta had 6 O at 1.84 to 2.15 Å. At a charge of 0, it has 6 O at 2.26 to 2.67 Å, where Ta had 6 O at 1.84 to 2.15 Å, and lies 0.5 Å off the site, and one O atom has moved 1.2 Å away from the defect's site, and two O have formed a bond of 1.49 Å. At a charge of +2, it has 5 O at 2.25 to 2.70 Å, where Ta had 6 O at 1.84 to 2.15 Å (of which 1 O is now 2.99 Å away), and lies 0.5 Å off the site, and one O atom has moved 1.9 Å away from the defect's site, and two O have formed a bond of 1.42 Å. At a charge of +4, it has 4 O at 2.24 to 2.49 Å, where Ta had 6 O at 1.84 to 2.15 Å (of which 2 O are now 2.78 to 2.99 Å away), and lies 0.6 Å off the site, and 2 O atoms have moved 1.2 to 1.6 Å off their sites, and two O have formed a bond of 1.47 Å.", "At a charge of 0 the defect can capture an electron from the conduction-band bottom, which frees 2.76 eV. Its luminescence isn't settled, since with the atoms held the charge of −1 didn't stay on the defect, so these numbers are only for information. The atoms then move, by 5.0 amu^½ Å in mass-weighted distance, and give 2.65 eV to phonons, so the emission peaks at 0.11 eV. Of that relaxation, 0.18 eV is the correction for the cell's size, mostly for the ions' polarisation beyond it. The motion and its forces are only those within the cell. By the forces that set off that motion, the phonons' mean energy is 10 meV, and so the Huang–Rhys factor is 262. That makes the band 0.39 eV wide at half its height in the cold, and 0.88 eV at 300 K. The two states' parabolas cross 0.00 eV up, which is the classical barrier to capture without light. Any error in HSE06's gap passes into these energies. This capture is at the level (0/−1), 1.93 eV above the valence-band top and 2.76 eV below the conduction-band bottom. That isn't among the levels above, since the state at a charge of −1 seems to miss being stable by 0.34 eV (which isn't settled) where it comes nearest. In that state, with one unpaired electron and 81% of the atoms' spin on two O, it has 6 O at 2.24 to 2.54 Å, where Ta had 6 O at 1.84 to 2.15 Å, and lies 0.3 Å off the site, and one O atom has moved 0.8 Å away from the defect's site.", "At a charge of 0 at least one starting structure didn't settle, or rearranged the whole cell, and is left out. Where La has a partly filled d or f shell, its levels are less sure, since r²SCAN misplaces such a shell.", "The last two holes at a charge of +4 were also put into the perfect crystal, in the first supercell, with their distortion, and relaxed as the defect was. Their level there is 0.56 eV above the valence-band top. The defect's own level can't be set directly against that, since its size correction puts the whole charge at the guest. With the guest and the pair corrected as two point charges instead, the defect binds each hole about as deeply as the perfect crystal does. The crystal may also hold a deeper pair of another kind, which wasn't sought. The last two holes at a charge of +2 were also put into the perfect crystal, in the first supercell, with their distortion, and relaxed as the defect was. Their level there is 0.24 eV above the valence-band top. The defect's own level can't be set directly against that, since its size correction puts the whole charge at the guest. With the guest and the pair corrected as two point charges instead, the defect binds each hole 1.03 eV more deeply than the perfect crystal does. The crystal may also hold a deeper pair of another kind, which wasn't sought.", "This method gives each carrier all of its band edge's move from r²SCAN to HSE06, or none of it, though a carrier may really take a part. Carriers that several atoms near the defect share, or that spread widely only in the larger supercell, are given none, which may leave the calculated state too low at a charge of +1. Carriers in a wide orbital are given all of it, which raises the calculated state by 0.7 eV at a charge of +3, and may be too much. So the energy at a charge of +3 turns on that, and isn't settled. That leaves the list of stable charges and the level (+4/+2) unsettled.", "At a charge of +4 the last two holes are bound hardly more deeply, if at all, than a pair that the perfect crystal holds by itself. So they may well be the host's, and that charge isn't counted. Whether a charge more positive than +2 is stable isn't known, since that turns on an energy that this method can't give.", "These numbers aren't settled, and are only for information. The charges that came out stable are +4, +2, 0 and −2. With the Fermi level at the valence-band top, the formation energy came out at 1.53 eV at a charge of +4 and 2.85 eV at +3. Counted from the valence-band top, the runs put the level (+4/+2) at 0.61 eV.", "O₂ is taken as no richer than at 1000 K and 1 bar, and all else is at 0 K. With the Fermi level less than 0.57 eV below the conduction-band bottom its energy is below zero, so it would form until it had pushed the Fermi level back. The supercell's shape and volume were held, and the strain around this La reaches its images, so the formation energies may be too high or too low.", "This La has no valence electron left to give once the defect's charge is −2, so at 0, +2 and +4 the further holes are on the host's atoms. Only the nearest neighbours are listed, so longer bonds may be left out. In such a compound of Ta, HSE06's gap may be too wide as well as too narrow, and the levels' depths err with it. The edges' error also passes into the formation energies of charged states, and of those with a shallow or localised carrier."]}, "run_times": {"this_property": ["Our DFT code, r²SCAN single point (14 atoms, 60 k-points): 4 s on 4 vCPUs (AMD EPYC).", "Our DFT code, HSE06 single point with band energies (14 atoms, 36 k-points, bands at 7 k-points): 61 s on 16 vCPUs (AMD EPYC).", "Our DFT code, r²SCAN single point with band energies (14 atoms, 120 k-points, bands at 4 k-points): 8 s on 4 vCPUs (AMD EPYC).", "Our DFT code, r²SCAN DFPT Γ-point phonons, permittivity and Born charges with their ground state (14 atoms, 60 k-points, further k-points of its own for the field's response): 23 s on 16 vCPUs (AMD EPYC).", "pydefect, finite-size charge corrections, 91 runs: 2 to 5 s each on 4 vCPUs, summing to 3.8 min.", "Its runs, timed or not, include those on the perfect crystal, and any on an element, but not those behind its hull of competing phases."]}}